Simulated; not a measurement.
{"formula": "Sr3RhTi2O9", "space_group": "P-3m1", "property": "optical response and colour of a metal", "method": {"name": "r²SCAN", "program": "dft", "known_error": "In our tests on 21 metals, its reflectance near 633 nm missed the measured one by 4 percentage points in the median, but by 19 to 28 in copper, TiN and AuAl₂, and in an earlier test by 38 in VN."}, "notes": ["The spectrum is that of independent particles, without local fields or spin–orbit coupling. The free electrons' damping isn't calculated, but taken as 0.1 eV. The transitions between bands are smeared by 0.1 eV, and their lifetimes, which would smooth peaks and dips, are left out.", "A reflectance is a flat surface's at normal incidence, and the colour is that of its mirror reflection in daylight. They and ε are means over polarisations. The film is free-standing and has that mean ε, and the sunlight is AM1.5G. The sphere is far smaller than the wavelength, and a value for a range is a mean over photon energy. The dip is the lowest clear local minimum from 390 to 750 nm, and its place is only rough.", "These are the figures of the magnetic order that is given, and can change much with that order. The plasma energy and colour can be far off if the moments are false.", "The lowest plasmon is taken as the first energy at which ε₁ rises through zero with an ε₂ under 2, or under 5 if that zero is sharp. The strongest peak of energy loss can lie far higher.", "The remaining notes are on the crystal's structure and ground state.", "Without a U, r²SCAN can turn an insulating oxide or halide with moments into a metal.", "r²SCAN can give a metal moments that are too large, or that the real one lacks, and can choose the wrong order."], "caution": "The crystal's structure or ground state is in some doubt; see the notes after the results.", "structure": {"cell": {"a": 5.525, "c": 6.774}, "sites": [["Sr", "1a", 0, 0, 0], ["Sr", "2d", "1/3", "2/3", 0.3341], ["Rh", "1b", 0, 0, 0.5], ["Ti", "2d", "1/3", "2/3", 0.8336], ["O", "3e", 0.5, 0, 0], ["O", "6i", 0.1678, 0.8322, 0.6684]], "relaxed_in": "r²SCAN", "starting_structure": "a calculated one from the Alexandria database"}, "values": {"unscreened_plasma_energy_of_free_electrons_eV": 1.55, "least_unscreened_plasma_energy_over_polarisations_eV": 0.8, "polarisation_of_plasmon_and_onset": "across c", "lowest_plasmon_eV": 0.79, "interband_onset_eV": null, "width_of_clear_window_above_plasmon_eV": 1.25, "reflectance_percent": {"450 nm": 28, "550 nm": 19, "633 nm": 20, "650 nm": 20}, "permittivity_at_633_nm": {"ε1": 6.6, "ε2": 1.7}, "dip_in_reflectance": {"wavelength_nm": 410, "reflectance_percent": 21}, "interband_ε2": {"0.5 eV": 0.27, "0.75 eV": 0.07, "1 eV": 0.02, "1.25 eV": 0.12, "1.5 eV": 0.56, "2 eV": 1.8, "3 eV": 2.8, "5 eV": 7.6}, "colour_CIELAB": {"L*": 52, "a*": 5, "b*": -10, "C*": 12}, "sunlight_absorbed_by_an_opaque_piece_percent": 79, "daylight_through_a_10_nm_film_percent": 79, "width_of_hyperbolic_range_eV": 0.39, "absorption_of_a_small_sphere_in_water_um2_per_um3": {"400 to 700 nm": 4.7, "700 to 1350 nm": 0.89}, "mean_interband_ε2_from_800_to_2500_nm": 0.16}, "ground_state": {"method": "r²SCAN", "program": "dft", "energy_above_hull_meV_per_atom": 0, "magnetic_order": "ferromagnetic"}, "notes_on_the_results": {"notes": ["The free electrons' plasma energy is 1.55 eV (1.8 across c and 0.8 along c). The plasmon is given for light polarised across c, where the crystal conducts best. With the transitions between bands, the lowest plasmon lies at 0.79 eV, where that polarisation's ε₁ rises through zero and ε₂, with the free electrons' part, is 0.73. By axis, the lowest plasmons are: 0.79 eV across c and none under 8 eV (a zero at 0.28 eV is too damped) along c.", "Up to 8 eV, the mean ε₂ of the transitions between bands has local peaks of 1.9 at 2.0 eV, 5.0 at 2.8 eV, 6.0 at 3.4 eV and 8.7 at 4.7 eV. For light polarised across c, the ε₂ of the transitions between bands is already over 1 at 0.3 eV, the lowest energy that is looked at, so no onset is given. But it falls under 1 higher up. Counting only energies below 5 eV, it stays there longest from 0.38 eV, and that stretch ends at 2.04 eV. It stays under 1 from the plasmon up to 2.04 eV, which is a clear window of 1.25 eV.", "At 633 nm, depending on the polarisation, it reflects 18% across c and 24% along c, a contrast of 6 points.", "Between 0.5 and 5 eV, a small sphere of it in water absorbs with its most prominent peak at 0.64 eV, where its cross-section for each volume is 32 μm² per μm³ and ε is −3.3 + 1.4i for the polarisation that absorbs most. By 5 eV that cross-section has risen further, to 47. The sphere's plasmon needs ε₁ near −3.5 and a small ε₂.", "From 0.34 eV to 0.73 eV the crystal is hyperbolic: ε₁ is negative for one polarisation and positive for another, and in both larger in size than ε₂. The loss matters least at 0.46 eV, where ε is −12 + 3.7i across c and 4.2 + 0.71i along c. Its lower end is set by the positive ε₁, and just beyond it ε is 1.7 + 1.7i along c. Its upper end is set by the negative ε₁, and just beyond it ε is −0.87 + 0.88i across c.", "The remaining notes are on the crystal's structure and ground state.", "The Rh ions lie on a symmetry axis and, by a rough count from the net moment, may have their d level partly filled. Uniform strains that split it led to no clearly lower state, but no run started from a Jahn–Teller distortion that alternates from ion to ion. So r²SCAN could have missed a gap that needs such a distortion, or an order of the orbitals or charges.", "The ground state's Fermi level lies about 0.2 eV below a gap of about 1.8 eV, with 1 hole between them for every 15 atoms.", "The ground state leaves out spin–orbit coupling, which is strong on Rh, and can change or remove the moments, and with them the order and any gap."]}, "run_times": {"this_property": ["r²SCAN single point with independent-particle optics (15 atoms, 1,152 k-points, 88 empty bands, spin-polarised): 39 min on 16 vCPUs (AMD EPYC)."]}}